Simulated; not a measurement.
{"material": "amorphous SiO₂/largely crystalline HfO₂ with an oxide layer of 75% Pb and 25% V", "family": "dipole layers between amorphous silica and largely crystalline hafnia", "design": {"dopant": "Pb", "codopant": "V", "share": 25}, "added_cations_1e14_per_cm2": {"Pb": 5.44, "V": 1.81}, "method": "Learned potentials made this structure. NEP89 quenched the two films, and PET-MAD relaxed them, and then, with every mass set to 25 u, melted the middle of the stack at 5000 K, held it at 3200 K for 4.5 ps, cooled it to 1400 K in 9 ps and then to 100 K, and relaxed it. r²SCAN at 500 eV (PAW, Γ point, dipole correction) then relaxed it for up to 12 steps, towards 0.12 eV/Å. Atoms tagged 0 stayed where the potentials put them, and those tagged 2 moved as one body. The undoped stacks' and crystalline oxides' values were calculated beforehand in the DFT code, with the same PAW files. A threshold shift is the vacuum step of a blank, which is the same stack with a layer of HfO₂, less this stack's.", "check_against_measurements": "This method missed its check: for six elements, differences between mean shifts were 0.32 V off, where 0.25 was allowed and predicting no change gives 0.44. That supports a large change's direction, and not its size. The other quantities are unchecked. No measured shift was compared for Pb. No measured shift was compared for V.", "limits": "There is no silicon channel, gate metal or fixed charge, and the layer was put at the interface by hand. The potentials have no explicit long-range electrostatics. PET-MAD's energies favour large dipoles more than r²SCAN's do, so it probably exaggerates differences between layers. The slab's free faces can set its gap. The melt's height is fixed by an assumed volume for each oxide, which the added thickness mostly repeats.", "note": "This is one small glass. Its step scatters from glass to glass by 0.6 to 1.2 V, depending on the layer, so only the mean of many is a prediction. A state's shares are as the DFT code divides it among the atoms, and another division would give other shares.", "zero_of_the_shifts": "The blank only adds HfO₂ to HfO₂, which should shift nothing, yet its vacuum step lies 0.26 ± 0.05 V from that of the stack with no layer, for an unknown cause. So the zero of these shifts is unsure by about that much, and those from the blank were mostly more negative than the measured ones.", "threshold_shift_of_all_cells_V": {"mean": -0.784, "standard_error": 0.07, "cells": 127, "mean_from_the_stack_with_no_layer": -0.523}, "r2SCAN": {"vacuum_step_hafnia_less_silica_eV": -0.237, "slab_gap_eV": 2.598, "highest_filled_state_shares": {"O": 0.94, "Si": 0.0, "Hf": 0.05, "Pb": 0.01, "V": 0.0}, "lowest_empty_state_shares": {"O": 0.28, "Si": 0.01, "Hf": 0.04, "Pb": 0.01, "V": 0.66}, "threshold_shift_V": -1.307, "largest_force_left_eV_per_angstrom": 0.104, "dopants": {"Pb": {"effective_coordination_number": 3.47, "oxygen_bond_angstrom": 2.328, "share_of_its_oxygens_on_Si": 0.58, "share_of_its_oxygens_on_Hf": 0.37}, "V": {"effective_coordination_number": 3.94, "oxygen_bond_angstrom": 1.709, "share_of_its_oxygens_on_Si": 0.12, "share_of_its_oxygens_on_Hf": 0.62}}, "Si_O_Si_bridges": 43, "oxygens_on_one_Si": 10, "O_O_bonds": 0}, "structure_from_the_learned_potentials": {"cell_angstrom": [10.5, 10.5, 30.0], "elements": "O Si Si Si O O O Si O O O O O O O Si O O Si Si O O Si O O Si O O Si O Si O Si O Si O O O Si O O O O O Si Si O O O Si O O O O Si O O Si O O O O O Si O Si O Si Si Si O O O O O Hf O Hf O O Hf Hf Hf Hf Hf O O O Hf O O O O Hf O Hf O O O O O O O O O O O O O Hf O Hf Hf O Hf Hf O O O O Hf Hf O O O Hf O O Hf O Hf Hf Hf O O O Hf O O O O Hf O O O O Pb V O O O O O Pb O O Pb Pb Pb Pb O V O", "tags": "1110101001101010110001001000111010000111111011110110101010000101001110101111211111112121212222212212122212221221222111112111222111222211221221211111111111111111111", "positions_angstrom": [[8.633, 10.117, 12.713], [5.582, 9.511, 10.2], [2.819, 7.855, 10.912], [6.634, 8.382, 7.624], [7.06, 10.083, 15.241], [3.826, 2.789, 8.939], [6.588, 9.276, 11.465], [9.465, 2.589, 8.392], [0.504, 2.255, 7.928], [8.147, 7.458, 12.477], [1.433, 8.464, 10.248], [0.215, 10.23, 7.886], [5.787, 7.05, 13.734], [9.564, 5.928, 6.205], [5.064, 0.587, 10.143], [0.152, 10.073, 6.25], [1.519, 5.496, 12.694], [7.946, 3.99, 11.299], [8.408, 1.641, 5.955], [4.251, 2.934, 7.4], [5.741, 6.997, 7.626], [3.241, 1.264, 14.467], [5.97, 5.375, 7.547], [7.142, 5.053, 6.483], [6.254, 5.837, 11.419], [5.689, 0.572, 6.217], [8.088, 7.968, 7.081], [10.138, 7.206, 8.515], [0.409, 2.315, 10.83], [2.637, 6.226, 10.535], [6.568, 4.447, 10.569], [8.391, 1.663, 7.59], [4.418, 2.115, 10.361], [6.766, 9.087, 9.067], [2.854, 0.858, 6.263], [1.548, 0.157, 5.591], [4.211, 0.313, 5.547], [1.325, 1.14, 10.085], [10.461, 7.729, 10.006], [4.214, 8.555, 10.325], [5.558, 3.196, 10.819], [9.603, 0.692, 15.225], [1.128, 3.828, 10.654], [4.683, 4.481, 7.1], [8.193, 8.919, 11.76], [2.572, 7.838, 14.218], [3.487, 8.931, 14.932], [9.5, 2.338, 9.971], [3.076, 2.492, 6.338], [8.346, 3.855, 12.891], [0.001, 6.302, 10.782], [6.43, 4.784, 8.983], [9.28, 8.702, 10.553], [9.149, 4.119, 7.996], [6.947, 6.455, 12.821], [2.651, 0.53, 7.873], [2.809, 7.969, 12.541], [9.586, 7.378, 6.982], [9.504, 0.503, 5.557], [8.792, 3.213, 5.557], [6.974, 1.133, 5.367], [3.458, 2.037, 11.722], [6.045, 9.573, 6.712], [3.343, 2.479, 13.345], [5.433, 1.809, 7.254], [8.686, 4.574, 6.502], [0.115, 1.835, 12.286], [0.826, 4.443, 13.75], [1.294, 5.385, 11.084], [1.196, 0.878, 8.507], [7.849, 2.61, 13.718], [10.424, 8.464, 6.084], [3.06, 3.473, 16.261], [8.174, 4.907, 20.032], [4.629, 3.35, 13.729], [1.519, 1.497, 19.148], [10.212, 1.142, 22.818], [3.32, 4.11, 20.463], [3.048, 0.335, 19.702], [10.346, 5.233, 18.911], [1.318, 6.456, 19.261], [8.551, 6.485, 18.795], [8.632, 1.226, 19.325], [6.73, 8.693, 20.416], [6.712, 4.922, 24.207], [5.127, 4.906, 20.38], [4.963, 8.874, 24.571], [0.562, 5.081, 15.192], [4.963, 7.506, 23.101], [9.322, 8.572, 16.036], [3.207, 3.671, 22.621], [6.711, 6.389, 22.812], [10.215, 3.671, 22.624], [10.211, 4.92, 24.209], [3.21, 1.142, 22.815], [4.803, 1.349, 19.188], [4.959, 3.624, 24.571], [1.464, 8.87, 24.573], [6.98, 7.645, 18.749], [10.211, 6.39, 22.816], [10.127, 7.794, 18.811], [1.464, 3.623, 24.583], [1.461, 0.813, 24.633], [8.461, 0.816, 24.632], [1.592, 6.779, 17.158], [8.458, 6.068, 24.63], [6.719, 3.669, 22.623], [4.963, 0.814, 24.625], [5.1, 7.725, 21.041], [4.962, 2.255, 23.1], [6.719, 8.918, 22.618], [10.218, 3.888, 20.467], [1.461, 7.505, 23.098], [1.46, 6.067, 24.63], [8.462, 7.507, 23.099], [10.052, 8.945, 20.512], [4.912, 2.398, 20.965], [6.755, 2.266, 19.064], [8.553, 2.526, 21.002], [1.276, 7.81, 20.865], [10.212, 10.167, 24.204], [3.236, 5.409, 16.692], [3.213, 2.779, 18.969], [8.338, 0.284, 17.61], [3.213, 6.391, 22.816], [6.714, 10.17, 24.203], [10.214, 8.919, 22.617], [0.116, 0.102, 19.558], [6.653, 3.716, 20.556], [8.522, 7.586, 20.933], [1.461, 2.258, 23.107], [8.464, 2.259, 23.105], [3.211, 10.166, 24.202], [8.467, 3.625, 24.582], [1.362, 2.519, 20.916], [8.279, 10.141, 20.49], [3.21, 4.919, 24.207], [6.715, 1.141, 22.813], [8.666, 6.013, 16.812], [4.963, 6.067, 24.633], [8.465, 8.873, 24.574], [10.484, 6.87, 16.0], [3.211, 8.918, 22.616], [3.126, 6.369, 14.807], [1.929, 3.256, 13.669], [7.574, 5.163, 13.623], [0.319, 10.496, 13.415], [3.18, 1.762, 16.206], [3.044, 5.469, 18.739], [0.978, 7.847, 14.524], [5.55, 10.061, 19.546], [4.555, 1.27, 17.072], [10.162, 2.558, 18.914], [7.013, 4.479, 16.05], [5.16, 5.635, 16.565], [1.852, 1.176, 17.054], [3.485, 8.658, 19.887], [5.445, 8.225, 15.759], [6.641, 0.839, 13.37], [4.116, 5.419, 12.926], [9.903, 4.187, 13.051], [8.608, 10.138, 16.031], [1.501, 5.062, 20.773]]}, "structure_after_r2SCAN": {"cell_angstrom": [10.5, 10.5, 30.0], "elements": "O Si Si Si O O O Si O O O O O O O Si O O Si Si O O Si O O Si O O Si O Si O Si O Si O O O Si O O O O O Si Si O O O Si O O O O Si O O Si O O O O O Si O Si O Si Si Si O O O O O Hf O Hf O O Hf Hf Hf Hf Hf O O O Hf O O O O Hf O Hf O O O O O O O O O O O O O Hf O Hf Hf O Hf Hf O O O O Hf Hf O O O Hf O O Hf O Hf Hf Hf O O O Hf O O O O Hf O O O O Pb V O O O O O Pb O O Pb Pb Pb Pb O V O", "tags": "1110101001101010110001001000111010000111111011110110101010000101001110101111211111112121212222212212122212221221222111112111222111222211221221211111111111111111111", "positions_angstrom": [[8.66, 10.229, 12.504], [5.576, 9.51, 10.188], [2.81, 7.867, 10.882], [6.634, 8.382, 7.624], [7.175, 10.002, 14.98], [3.826, 2.789, 8.939], [6.56, 9.242, 11.457], [9.465, 2.589, 8.392], [0.504, 2.255, 7.928], [8.214, 7.537, 12.504], [1.412, 8.489, 10.246], [0.215, 10.23, 7.886], [5.839, 7.017, 13.651], [9.564, 5.928, 6.205], [5.102, 0.592, 10.105], [0.152, 10.073, 6.25], [1.608, 5.458, 12.629], [8.011, 3.935, 11.293], [8.408, 1.641, 5.955], [4.251, 2.934, 7.4], [5.741, 6.997, 7.626], [3.431, 1.191, 14.27], [5.97, 5.375, 7.547], [7.142, 5.053, 6.483], [6.422, 5.857, 11.361], [5.689, 0.572, 6.217], [8.088, 7.968, 7.081], [10.138, 7.206, 8.515], [0.429, 2.334, 10.81], [2.616, 6.256, 10.447], [6.652, 4.432, 10.555], [8.391, 1.663, 7.59], [4.473, 2.121, 10.329], [6.766, 9.087, 9.067], [2.854, 0.858, 6.263], [1.548, 0.157, 5.591], [4.211, 0.313, 5.547], [1.325, 1.132, 10.08], [10.455, 7.729, 10.002], [4.197, 8.575, 10.283], [5.633, 3.182, 10.778], [9.843, 0.396, 15.011], [1.133, 3.84, 10.577], [4.683, 4.481, 7.1], [8.183, 8.947, 11.696], [2.697, 7.78, 14.206], [3.678, 8.83, 14.898], [9.508, 2.318, 9.965], [3.076, 2.492, 6.338], [8.444, 3.864, 12.878], [0.005, 6.312, 10.796], [6.43, 4.784, 8.983], [9.242, 8.684, 10.479], [9.149, 4.119, 7.996], [7.053, 6.472, 12.79], [2.651, 0.53, 7.873], [2.838, 7.956, 12.507], [9.586, 7.378, 6.982], [9.504, 0.503, 5.557], [8.792, 3.213, 5.557], [6.974, 1.133, 5.367], [3.492, 2.065, 11.647], [6.045, 9.573, 6.712], [3.435, 2.496, 13.265], [5.433, 1.809, 7.254], [8.686, 4.574, 6.502], [0.17, 1.869, 12.278], [0.929, 4.416, 13.705], [1.309, 5.39, 11.038], [1.196, 0.878, 8.507], [7.96, 2.647, 13.763], [10.424, 8.464, 6.084], [3.326, 3.251, 16.116], [8.429, 4.488, 19.86], [4.697, 3.415, 13.612], [1.77, 1.104, 18.904], [10.464, 0.73, 22.568], [3.568, 3.698, 20.23], [3.3, -0.084, 19.405], [10.572, 4.877, 18.717], [1.574, 6.062, 19.072], [8.759, 6.11, 18.677], [8.896, 0.846, 19.09], [6.96, 8.327, 20.179], [6.964, 4.509, 23.956], [5.38, 4.488, 20.121], [5.215, 8.461, 24.321], [0.715, 5.04, 15.155], [5.215, 7.093, 22.85], [9.264, 8.292, 15.759], [3.459, 3.258, 22.37], [6.964, 5.977, 22.562], [10.467, 3.258, 22.373], [10.463, 4.507, 23.959], [3.462, 0.729, 22.565], [5.062, 0.962, 18.919], [5.211, 3.212, 24.321], [1.716, 8.458, 24.322], [7.178, 7.243, 18.551], [10.463, 5.977, 22.566], [10.351, 7.432, 18.478], [1.716, 3.211, 24.333], [1.713, 0.4, 24.383], [8.714, 0.404, 24.382], [1.897, 6.578, 17.057], [8.71, 5.656, 24.38], [6.971, 3.256, 22.373], [5.215, 0.402, 24.375], [5.326, 7.36, 20.79], [5.214, 1.843, 22.849], [6.971, 8.506, 22.367], [10.465, 3.49, 20.234], [1.713, 7.092, 22.848], [1.712, 5.654, 24.38], [8.714, 7.094, 22.848], [10.307, 8.568, 20.255], [5.163, 1.978, 20.713], [7.005, 1.873, 18.818], [8.803, 2.105, 20.759], [1.526, 7.444, 20.601], [10.464, 9.754, 23.953], [3.433, 5.219, 16.493], [3.463, 2.377, 18.731], [8.509, -0.032, 17.361], [3.465, 5.978, 22.566], [6.966, 9.758, 23.952], [10.466, 8.507, 22.366], [0.359, -0.293, 19.287], [6.893, 3.293, 20.32], [8.789, 7.19, 20.664], [1.713, 1.845, 22.857], [8.716, 1.847, 22.855], [3.463, 9.754, 23.952], [8.719, 3.212, 24.332], [1.62, 2.105, 20.671], [8.538, 9.74, 20.229], [3.463, 4.506, 23.957], [6.967, 0.728, 22.562], [8.864, 5.745, 16.685], [5.215, 5.654, 24.383], [8.717, 8.461, 24.323], [10.647, 6.779, 16.054], [3.463, 8.506, 22.365], [3.246, 6.266, 14.649], [2.01, 3.212, 13.628], [7.693, 5.188, 13.582], [0.411, 10.378, 13.105], [3.404, 1.543, 16.034], [3.278, 5.068, 18.537], [1.132, 7.832, 14.613], [5.803, 9.665, 19.247], [4.801, 0.959, 16.813], [10.415, 2.181, 18.675], [7.156, 4.349, 15.928], [5.318, 5.588, 16.378], [2.051, 0.919, 16.802], [3.779, 8.242, 19.52], [5.626, 8.128, 15.709], [6.719, 0.902, 13.266], [4.202, 5.441, 12.745], [9.997, 4.207, 13.003], [8.728, 9.912, 15.757], [1.746, 4.65, 20.563]]}, "run_times": ["melt and quench of 2 cells with the learned potential PET-MAD, 64 runs (163 atoms): 3,244 to 5,828 s each on 4 vCPUs (AMD EPYC, Intel Xeon).", "r²SCAN relaxation, 127 runs (163 atoms): 108 to 819 s each on 16 vCPUs (AMD EPYC, Intel Xeon).", "HSE06 single point, 4 runs (163 atoms): 756 to 891 s each on 16 vCPUs (AMD EPYC)."]}